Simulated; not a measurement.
{"formula": "FeTiO3", "space_group": "P1", "property": "the band gap in LAK, TASK, mTASK or HLE17, semilocal stand-ins for a hybrid", "method": {"name": "a meta-GGA made for gaps, starting from the crystal as relaxed in r²SCAN+U (U = 2.5 eV on Fe and 1.4 eV on Ti)", "program": "VASP 6.6.1", "settings": {"functional": "LAK"}, "run_in": "LAK", "in_general": "Each meta-GGA is self-consistent on the ground state's structure and magnetic order, without spin–orbit coupling. Against measured gaps, our mean signed errors for s–p semiconductors and for insulators over 4.5 eV were: TASK +0.1 and −0.5 eV, mTASK +0.4 and +0.5, LAK −0.2 and −2.4, HLE17 −0.3 and −1.7, and r²SCAN −0.6 and −2.5. All were low for oxides with empty d shells, and TASK averaged −0.7 in oxides and fluorides. VASP gives the levels, and our own scripts find the band edges. Any check in GPAW calls Libxc through a wrapper of our own for LAK and HLE17, and makes some of its PAW files afresh."}, "caution": "Some of these results are doubtful; see the notes after them.", "values": {"band_gap_in_LAK_in_eV": 0.64, "excess_of_the_least_direct_gap_over_the_band_gap_in_LAK_in_eV": 0.09}, "structure": {"cell": {"a": 5.078, "b": 5.108, "c": 5.515, "alpha": 116.76, "beta": 90.01, "gamma": 119.75}, "sites": [["Fe", "1a", 0, 0, 0], ["Fe", "1a", 0.2949, 0.5789, 0.8706], ["Ti", "1a", 0.501, 0.9979, 0.497], ["Ti", "1a", 0.7912, 0.5811, 0.374], ["O", "1a", 0.0818, 0.7764, 0.1919], ["O", "1a", 0.2027, 0.8017, 0.6663], ["O", "1a", 0.426, 0.5145, 0.2059], ["O", "1a", 0.585, 0.4562, 0.6677], ["O", "1a", 0.6946, 0.1242, 0.2058], ["O", "1a", 0.8633, 0.0686, 0.6753]], "relaxed_in": "r²SCAN+U (U = 2.5 eV on Fe and 1.4 eV on Ti)", "starting_structure": "a measured one from the Crystallography Open Database"}, "notes_on_the_results": {"notes": ["Band gap in LAK, by VASP, on the structure and in the magnetic order that r²SCAN+U gave: 0.64 eV, indirect. The least direct gap is 0.72 eV. That is in the zone of the magnetic cell, which is twice as large as the crystal's primitive cell and folds its bands. It has no U, but was started by a run in r²SCAN with one, in the ground state's filling of the d orbitals, and ended with markedly different occupations.", "Band gap in r²SCAN+U itself, by our DFT code in the ground state: 1.99 eV, indirect.", "Moments within atomic spheres in LAK: Fe 3.45 μB (r²SCAN+U has 3.41)."], "on_the_method": {"caveats": ["The run that gave this gap has no U, but was started by a run in r²SCAN with one, in the ground state's filling of the d orbitals, and ended with markedly different occupations."]}}, "run_times": {"this_calculation": ["VASP, LAK ground state and band-edge search, including its r²SCAN+U start (20 atoms, 48 k-points, spin-polarised): 2.4 h on 16 vCPUs (Intel Xeon)."]}}